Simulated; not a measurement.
{"formula": "LiZnP", "space_group": "F-43m", "property": "the band gap in LAK, TASK, mTASK or HLE17, semilocal stand-ins for a hybrid", "method": {"name": "a meta-GGA made for gaps, starting from the crystal as relaxed in r²SCAN", "program": "VASP 6.6.1", "settings": {"functional": "LAK"}, "run_in": "LAK", "in_general": "Each meta-GGA is self-consistent on the ground state's structure and magnetic order, without spin–orbit coupling. In our tests against measured gaps, mean errors for s–p semiconductors and wide-gap insulators were: TASK +0.1 and −0.5 eV, mTASK +0.4 and +0.5, LAK −0.2 and −2.4, HLE17 −0.3 and −1.7, and r²SCAN −0.6 and −2.5. All were low for oxides with empty d shells, and TASK averaged −0.7 in oxides and fluorides. VASP gives the levels, and our own scripts find the band edges. Any check in GPAW calls Libxc through a wrapper of our own for LAK and HLE17, and makes some of its PAW files afresh."}, "structure": {"cell": {"a": 5.705}, "sites": [["Li", "4a", 0, 0, 0], ["Zn", "4b", 0.5, 0.5, 0.5], ["P", "4c", 0.25, 0.25, 0.25]], "relaxed_in": "r²SCAN", "starting_structure": "a measured one from the Crystallography Open Database"}, "values": {"band_gap_in_LAK_in_eV": 2.06, "excess_of_the_least_direct_gap_over_the_band_gap_in_LAK_in_eV": 0.74}, "notes_on_the_results": {"notes": ["Band gap in LAK, by VASP, on the structure that r²SCAN gave: 2.06 eV, indirect, from Γ to X. The least direct gap is 2.79 eV, at Γ.", "Band gap in r²SCAN itself, by our DFT code in the ground state: 1.58 eV, indirect, from Γ to X."]}, "run_times": {"this_calculation": ["VASP, LAK ground state and band-edge search (3 atoms, 6×6×6 k-mesh): 34 s on 16 vCPUs (Intel Xeon)."]}}